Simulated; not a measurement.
{"formula": "Rb4PdPtAs2", "space_group": "C2/m", "property": "relaxed structure and formation energy", "method": {"name": "r²SCAN+rVV10", "program": "dft"}, "notes": ["A learned potential took the relaxation's first steps, and DFT finished it. No distortion of lower symmetry was looked for, except any that an order of spins or orbitals brings, so the crystal may be unstable against one.", "The values with spin–orbit coupling rest on a further run, with no atom moved and the spins started along c. All the others leave it out.", "The hull is built from a list of measured and predicted phases of these elements, in the same method. Most of those were relaxed by a learned potential and then loosely by DFT, which in a few left the potential's cell as it was.", "In our tests the cohesive energies of 22 transition metals missed by 0.4 eV per atom on average, and a compound carries its elements' errors in proportion.", "The states at the Fermi level are averaged over about 0.1 eV.", "The formation energy is relative to bcc Rb, fcc Pd (ferromagnetic in r²SCAN+rVV10, unlike the real metal; the moments lower that metal by about 10 meV per Pd atom), fcc Pt and grey As.", "Our list of phases has no other structure of this formula, so none was compared.", "r²SCAN+rVV10 can give a metal moments that are too large, or that the real one lacks, and can choose the wrong order."], "caution": "Some of these results are doubtful; see the notes after them.", "values": {"formation_energy_eV_per_atom": -0.488, "energy_above_hull_meV_per_atom": 0, "cohesive_energy_eV_per_atom": 2.99, "band_gap_eV": 0.0, "states_at_fermi_level_per_eV_per_atom": 0.24, "unenhanced_sommerfeld_coefficient_mJ_per_K2_per_mol_of_atoms": 0.57, "density_g_per_cm3": 5.55, "volume_Å3_per_atom": 29.67, "magnetic_order": "ferromagnetic", "kind_of_order_is_decided_in_this_method": false, "net_moment_μB_per_formula_unit": 1.05, "formation_energy_with_spin_orbit_eV_per_atom": -0.481, "band_gap_with_spin_orbit_eV": 0.0, "states_at_fermi_level_with_spin_orbit_per_eV_per_atom": 0.27, "dimensions_of_bonding": 3, "is_polar": false, "nearest_neighbours_Å": {"Pt–As": 2.41, "Pd–As": 2.46, "Rb–As": 3.47}, "neighbours": {"Rb": "4 As at 3.47 to 3.65 Å, 1 Rb at 3.53 Å, 1 Pd at 3.56 Å and 1 Pt at 3.59 Å [RbAs₄, with angles of 87 to 131°]", "Pd": "2 As at 2.46 Å (180° apart) and 2 Pt at 2.93 Å", "Pt": "2 As at 2.41 Å (180° apart) and 2 Pd at 2.93 Å", "As": "1 Pt at 2.41 Å, 1 Pd at 2.46 Å (Pt–As–Pd 74°) and 8 Rb at 3.47 to 3.65 Å"}, "lowest_mixture_of_other_formulas": [{"formula": "Rb2PdAs", "space_group": "Cmcm", "share_of_atoms": 0.5, "formation_energy_eV_per_atom": -0.449, "structure_is_from": "Alexandria"}, {"formula": "Rb2PtAs", "space_group": "Cmcm", "share_of_atoms": 0.5, "formation_energy_eV_per_atom": -0.512, "structure_is_from": "Alexandria"}], "energy_above_that_mixture_meV_per_atom": -7}, "structure": {"cell": {"a": 7.873, "b": 10.302, "c": 5.852, "beta": 90.69}, "sites": [["Rb", "8j", 0.1519, 0.3286, 0.7495], ["Pd", "2a", 0, 0, 0], ["Pt", "2c", 0, 0, 0.5], ["As", "4i", 0.2466, 0, 0.7466]], "relaxed_in": "r²SCAN+rVV10", "before_relaxation": {"source": "a guess, made by putting other elements into another crystal's structure, and relaxing or resizing it with learned potentials", "space_group": "C2/m", "cell": {"a": 7.936, "b": 10.546, "c": 5.897, "beta": 90.6}, "sites": [["Rb", "8j", 0.1525, 0.3299, 0.7498], ["Pd", "2a", 0, 0, 0], ["Pt", "2c", 0, 0, 0.5], ["As", "4i", 0.2425, 0, 0.7465]]}}, "notes_on_the_results": {"notes": ["The relaxed crystal is itself among the listed phases, one built by analogy with a form of K₄PdPtAs₂.", "The magnetic order is undecided, since the lowest states are too close to rank with confidence.", "Its electrons could fill whole bands, but these overlap the next by at least 1.14 eV."], "on_the_method": {"known_error": "On compounds with a large volume per atom in our tests, it missed measured formation enthalpies by 0.06 eV per atom and volumes by 1.7% on average. Its competing phases and elements may have used any of our builds. Put on one zero, their energies agreed within 0.13 meV per atom in nine of ten, but about one magnetic run in fifty ended in another state."}}, "run_times": {"relaxation_and_ground_state": ["The learned potential PET-MAD, first guess at the structure, which DFT may not use (8 atoms): 15 s on 4 vCPUs (AMD EPYC).", "r²SCAN+rVV10 single point, 2 runs (8 atoms): 9 s (144 k-points, light settings) and 11 s (36 k-points, spin-polarised) on 4 vCPUs (AMD EPYC).", "r²SCAN+rVV10 single point, 14 runs (spin-polarised): from 5 s (8 atoms, 144 k-points, light settings) to 1.8 min (32 atoms, 40 k-points, light settings) on 16 vCPUs, summing to 6.9 min.", "r²SCAN+rVV10 relaxation (8 atoms, 160 k-points, spin-polarised, 5 steps): 15 s on 16 vCPUs (Intel Xeon).", "r²SCAN+rVV10 single point with band energies (8 atoms, 448 k-points, bands at 271 k-points, spin-polarised): 16 s on 16 vCPUs (AMD EPYC).", "r²SCAN+rVV10 single point with density of states (8 atoms, 80 k-points, 640-point k-mesh for the density of states, spin-polarised): 20 s on 16 vCPUs (Intel Xeon).", "r²SCAN+rVV10+SOC single point with density of states (8 atoms, 80 k-points, 640-point k-mesh for the density of states): 30 s on 16 vCPUs (AMD EPYC).", "Together these used 2.2 vCPU-hours."]}}